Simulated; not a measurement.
{"formula": "CaPd2Bi3", "space_group": "Pmc2_1", "property": "plasma frequency and Fermi velocity", "method": {"name": "r²SCAN+rVV10", "program": "The DFT code and BoltzTraP2 26.3.1", "known_error": "In our tests on 28 metals, its plasma frequencies missed the measured ones by 13% in the median and were mostly too high, most of all in the magnets Fe and FeSn, at 1.7 and 2.6 times the measured."}, "notes": ["BoltzTraP2 interpolated the bands from 2160 irreducible k-points. The sums over the Fermi surface are at 300 K, without spin–orbit coupling. The plasma frequency is Drude's, unscreened. All electrons are taken to have one mean free path λ, which isn't calculated. Correlations that make electrons heavier are left out."], "structure": {"cell": {"a": 4.514, "b": 8.647, "c": 7.414}, "sites": [["Ca", "2a", 0, 0.0644, 0], ["Pd", "2a", 0, 0.3433, 0.2373], ["Pd", "2b", 0.5, 0.1495, 0.713], ["Bi", "2a", 0, 0.3366, 0.6343], ["Bi", "2b", 0.5, 0.1589, 0.3245], ["Bi", "2b", 0.5, 0.3838, 0.9763]], "relaxed_in": "r²SCAN+rVV10", "starting_structure": "a calculated one from the Alexandria database"}, "values": {"plasma_frequency_eV": 2.97, "rms_fermi_velocity_1e5_m_per_s": 4.63, "resistivity_times_mean_free_path_1e-16_ohm_m2": 28.2, "lowest_plasma_frequency_eV": 2.49, "highest_plasma_frequency_eV": 3.54, "resistivity_times_mean_free_path_along_best_axis_1e-16_ohm_m2": 20.9, "resistivity_times_mean_free_path_along_worst_axis_1e-16_ohm_m2": 41.1}, "ground_state": {"method": "r²SCAN+rVV10", "program": "dft", "energy_above_hull_meV_per_atom": 60, "magnetic_order": "none"}, "notes_on_the_results": {"notes": ["The plasma frequency is 3.54 eV along a, 2.78 along c and 2.49 along b, with a root mean square of 2.97. On their own k-mesh, these sums have 0.38 states per eV and atom at the Fermi level.", "The resistivity times λ is 20.9 × 10⁻¹⁶ Ω m² along a, 29.1 along c and 41.1 along b, with a harmonic mean of 28.2."]}, "run_times": {"this_property": ["r²SCAN+rVV10 single point with band energies, 10 runs (12 atoms, 168 k-points): from 21 s (bands at 60 k-points) to 2.2 min (bands at 840 k-points) on 16 vCPUs, summing to 9.7 min.", "BoltzTraP2, band interpolation and Boltzmann transport, 5 runs (12 atoms): from 3 s (7 bands, 320 irreducible k-points) to 24 s (9 bands, 2,160 irreducible k-points) on 4 vCPUs (AMD EPYC), summing to 42 s.", "Together these used 2.6 vCPU-hours."]}}